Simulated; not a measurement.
{"formula": "BiFeO4", "space_group": "Cmmm", "property": "magnetic ordering temperature, exchange couplings and magnons", "method": {"name": "r²SCAN linear response, with a classical Monte Carlo", "program": "The DFT code and UppASD 6.0.2"}, "notes": ["The spins are turned slightly, with all the electrons free to relax, and the energy is mapped on E = −Σ J e·e over pairs of unit vectors, so a positive J favours parallel spins.", "The response leaves out the U with which the crystal was relaxed.", "The Curie–Weiss temperature is much rougher than an ordering temperature, and can have the wrong sign where couplings compete.", "A coupling's neighbours are the number of such pairs that an atom of its first site has, on average.", "With the same couplings, quantum spins S would have mean-field and Curie–Weiss temperatures (S + 1)/S times as large as these classical ones.", "The values leave out spin–orbit coupling.", "The remaining notes are on the crystal's structure and ground state.", "In our tests on oxides, the gap in r²SCAN with a U missed measured ones by 0.5 eV on average, and was about as often too wide as too narrow.", "r²SCAN+U can choose the wrong magnetic order, or give one to a crystal that really has none."], "caution": "Some of these results are doubtful; see the notes after them.", "structure": {"cell": {"a": 6.603, "b": 6.774, "c": 3.243}, "sites": [["Bi", "2a", 0, 0, 0], ["Fe", "2c", 0.5, 0, 0.5], ["O", "4g", 0.3143, 0, 0], ["O", "4j", 0, 0.203, 0.5]], "relaxed_in": "r²SCAN+U (U = 2.5 eV on Fe)", "starting_structure": "a calculated one from the Alexandria database"}, "values": {"neel_temperature_K": 154, "mean_field_temperature_K": 302, "curie_weiss_temperature_K": -403, "model_keeps_the_order": true, "magnon_bandwidth_meV": 38, "fastest_magnon_speed_km_per_s": 18, "mean_spins_with_what_they_induce_μB": {"Fe": 4.84}, "chief_couplings": [{"pair": "Fe–Fe", "distance_Å": 3.24, "neighbours": 2, "spins": "opposed", "J_meV": -28.4}, {"pair": "Fe–Fe", "distance_Å": 4.73, "neighbours": 4, "spins": "half opposed", "J_meV": -1.6}, {"pair": "Fe–Fe", "distance_Å": 5.73, "neighbours": 8, "spins": "half opposed", "J_meV": -3.9}, {"pair": "Fe–Fe", "distance_Å": 6.77, "neighbours": 2, "spins": "opposed", "J_meV": -6.9}, {"pair": "Fe–Fe", "distance_Å": 7.51, "neighbours": 4, "spins": "parallel", "J_meV": 1.1}]}, "ground_state": {"method": "r²SCAN+U", "program": "dft", "energy_above_hull_meV_per_atom": 42, "magnetic_order": "antiferromagnetic"}, "notes_on_the_results": {"notes": ["In this calculation it is an insulator, with a gap of 0.48 eV. That is judged on a k-mesh, between whose points so narrow a gap may close.", "All of one atom's couplings add up to: Fe +77.7 meV. In such a sum each counts as positive where it favours this order. The model fades them out between 7 and 14 Å, and each sum is of the faded ones, though the chief couplings are given whole. In the model, parallel spins lie 91 meV per spin above this order, with the structure held.", "In the model this order is stable against every small turn, so no spiral, canting or other order lies lower. But the DFT code, with all the couplings that its k-mesh gives and none faded out, warned that the order is unstable. So it is doubtful that the order holds, though the model keeps it.", "The magnons are from linear spin-wave theory without anisotropy. The long waves' speed in the slowest direction couldn't be settled.", "The response is on a k-mesh of 192 points, with a smearing of 0.05 eV.", "For Cr, Mn, Fe and Ni, r²SCAN's couplings are usually too strong (judging by Alaei et al., arXiv:2504.15764). Classical spins order too low, which partly hides that in the temperature."]}, "run_times": {"this_property": ["r²SCAN single point (12 atoms, 96 k-points, spin-polarised, light settings): 10 s on 4 vCPUs (AMD EPYC).", "r²SCAN single point with exchange couplings (12 atoms, 192 k-points, spin-polarised): 2.4 min on 16 vCPUs (Intel Xeon).", "UppASD, classical Heisenberg Monte Carlo temperature scan with the model's ground state and spin waves (2 spins and 152 couplings per cell, supercells of some thousands of spins): 92 s on 2 vCPUs (AMD EPYC).", "Together these used 42 vCPU-minutes."]}}